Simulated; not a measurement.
{"step": "Si3H8* → SiH3SiH2* + SiH3*", "face": "tetragonal MoSi₂(110)", "about": "Part of a network of reactions for the thermal atomic layer deposition of MoSi2 on itself. The slab was cut from the crystal at rev-vdW-DF2's lattice (a = 3.215, c = 7.867 Å), and is 6.8 Å thick, with its lowest 50% of atoms held and Mo and Si outermost. In rev-vdW-DF2 its surface energy is 8% above that of the lowest face that was tried, (112), at chemical potentials midway between those of the film's equilibria with its two neighbouring solids. In rev-vdW-DF2's tests of this slab with Cl, CO and an adatom, a finer k-mesh than the energies' moved an energy of adsorption by up to 0.005 eV (0.2%), a wider cell (where the site was the same) by 0.007 eV (0.3%), and more held layers by 0.04 eV (2.1%), where the percentages are of those energies' mean size. The film is taken to be this form of the crystal, though it may grow in another, or be amorphous.", "method": "Plane-wave PAW DFT in our DFT code. rev-vdW-DF2 made the structures and vibrations, from starts that learned potentials proposed, and r²SCAN+rVV10, optB88-vdW and RPBE are single points on those structures. optB88-vdW is close kin to rev-vdW-DF2, so their agreement shows little, and RPBE has no dispersion, so it binds large fragments too weakly. A star marks what is adsorbed. Each fragment is alone in its cell on a clean face, where a film that grows is crowded and rough. Energies are electronic, with no zero-point energy unless they say so. The slab is Mo28Si56, with its lowest 42 atoms held, in a cell of 1.25 nm² by 22.5 Å, with a dipole correction. Its k-mesh is 2×2 shifted for structures and 3×3 for energies, which are extrapolated from a Gaussian smearing of 0.2 eV. Each energy had a search for lower electronic states. rev-vdW-DF2's also tested for a magnet, and the other methods have spin only where it found one. Wavenumbers are with the slab held still, so by the reduced mass the stretch of a bond to one of its atoms is too low, by up to about half where that atom is much the lighter. Reactants and products are each at their lowest found, and apart, from runs that aren't among those timed here. For a metal complex that any cycle doses, a whole silane, H2, O2, O3 and N2O, that is only among the forms in which it lands from the gas. Free molecules and solids were relaxed in rev-vdW-DF2 too, in cells and meshes of their own, and each method has one cutoff for them and the slab. Atoms count as bonded within 1.22 times the sum of their covalent radii plus 0.1 Å, and hollows of different stacking aren't told apart.", "search": "The learned potential PET-MAD began 18 scans and 40 guesses with the bonds half made, and refined the lowest, which it also tried at 24 other places. Another learned potential climbed from 32 copies of the lowest tops. DFT tried 4 of the lowest paths, and a lower one may exist. Moves between sites and conformers are taken to be faster than the step. One calculator jumped between all these structures, which is the likely cause of any warning on its trajectory's energy.", "known_errors": ["Against 15 barriers of small molecules on Ru, Rh, Ir and NiAl, derived from measurements (three are those of functionals that match molecular beams, one of them RPBE), the mean absolute error was 0.41 eV (46% of the mean size) in rev-vdW-DF2, 0.50 (55%) in r²SCAN+rVV10, 0.35 (39%) in optB88-vdW and 0.16 (18%) in RPBE. On average rev-vdW-DF2 put the 7 from the gas 0.56 eV (77%) too low, the 5 splittings on the surface 0.29 eV (31%) too low and the 3 recombinations 0.28 eV (22%) too high. In rev-vdW-DF2, 29 differences between them of over 0.2 eV (0.87 on average) were 58% off, and 86% had the right sign. So rev-vdW-DF2 missed our pass mark (0.2 eV and 25%, with differences under 50% off and 85% right in sign). RPBE met it. Trends between faces are barely tested. No measured case had a halogen, a precursor or a large ligand, or was on Mo or a silicide.", "A random 162 steps were searched again on PET-MAD alone, about three times as hard and from another seed. In rev-vdW-DF2 its top was over 0.1 eV lower (about 14% of a typical barrier) in 24, and that much higher in 11. Only 10 of the lower ones were converged saddles that lead to the products, and those were at most 0.5 eV lower.", "As a test of the program alone, VASP made r²SCAN+rVV10 single points on the same structures for 1099 steps of smaller fragments without spin. Its barriers differed from our DFT code's by a mean 0.004 eV (0.6% of their mean size), and by at most 0.03."], "outcome": "The top is a saddle that was converged on DFT's forces, with a negative curvature along its mode. DFT relaxations from its two sides gave the structures before and after it. Those could stop at 0.05 eV/Å, so either may be a shelf and no true minimum.", "top_above_the_reactants_eV": {"rev-vdW-DF2": 0.09, "r²SCAN+rVV10": 0.14, "optB88-vdW": 0.07, "RPBE": 0.15, "range": "0.08 eV, 71% of their mean size (0.07 eV without RPBE)"}, "top_above_the_free_molecule_eV": {"rev-vdW-DF2": -3.15, "r²SCAN+rVV10": -3.27, "optB88-vdW": -2.75, "RPBE": -1.66, "range": "1.61 eV, 59% of their mean size (0.52 eV without RPBE)", "signs": "agree"}, "rates": {"about": "By transition-state theory, at kT/h over the highest in free energy of the top and the two sides, with no tunnelling, diffusion or count of equivalent paths. Where two fragments meet, a constant is per site, and is to be multiplied by both coverages. The adsorbate's atoms vibrate harmonically on a rigid slab, with imaginary modes and those under 50 cm⁻¹ raised to that, which understates the entropy of what is loosely bound.", "°C": [200, 300, 400], "forward": {"rev-vdW-DF2_zero_point_change_to_the_top_eV": 0.01, "rev-vdW-DF2_prefactor_over_the_top_at_300_°C_per_s": "2.9e+12", "log10_rate_constant_per_s": {"rev-vdW-DF2": [11.4, 11.5, 11.7], "r²SCAN+rVV10": [10.9, 11.1, 11.3], "optB88-vdW": [11.6, 11.7, 11.8], "RPBE": [10.8, 11.1, 11.3], "range": [0.8, 0.6, 0.5], "range_without_RPBE": [0.7, 0.6, 0.5]}}, "backward": {"rev-vdW-DF2_zero_point_change_to_the_top_eV": 0.0, "rev-vdW-DF2_prefactor_over_the_top_at_300_°C_per_s": "3.4e+12", "log10_rate_constant_per_s": {"rev-vdW-DF2": [10.9, 11.2, 11.4], "r²SCAN+rVV10": [10.0, 10.4, 10.8], "optB88-vdW": [10.5, 10.9, 11.1], "RPBE": [10.4, 10.8, 11.1], "range": [0.9, 0.8, 0.6], "range_without_RPBE": [0.9, 0.8, 0.6]}}, "from_the_gas": {"about": "Of an ideal gas that is trapped at every collision, and then either leaves or takes this step, on 15 sites a nm².", "collisions_per_site_and_s_at_10_Pa": [8400.0, 7600.0, 7000.0], "log10_chance_per_collision": {"rev-vdW-DF2": [0.0, 0.0, 0.0], "r²SCAN+rVV10": [0.0, 0.0, 0.0], "optB88-vdW": [0.0, 0.0, 0.0], "RPBE": [0.0, 0.0, 0.0], "range": [0.0, 0.0, 0.0], "range_without_RPBE": [0.0, 0.0, 0.0]}}}, "in_rev-vdW-DF2": {"apart": {"Si3H8*": "Si to 1 Mo and 1 Si (×2); H to 1 Mo (×3); Si to 1 Mo and 2 Si", "SiH3SiH2*": "Si to 1 Mo and 2 Si; H to 1 Mo (×2); Si to 1 Mo and 1 Si", "SiH3*": "Si to 1 Mo and 1 Si; H to 1 Mo"}, "along_the_path": {"before": {"eV_against_the_top_on_the_structures_mesh": -0.09, "parting_Si1–Si5_Å": 2.71, "bonded": "Si to 1 Mo and 1 Si (×2); H to 1 Mo (×3); Si to 1 Mo and 2 Si"}, "top": {"eV_against_the_top_on_the_structures_mesh": 0.0, "parting_Si1–Si5_Å": 3.35, "bonded": "Si to 1 Mo and 1 Si (×2); H to 1 Mo (×3); Si to 1 Mo and 2 Si"}, "after": {"eV_against_the_top_on_the_structures_mesh": -0.07, "parting_Si1–Si5_Å": 4.17, "bonded": "Si to 1 Mo and 1 Si (×2); H to 1 Mo (×3); Si to 1 Mo and 2 Si"}}, "at_the_top": {"bonds_to_the_slab_Å": {"Si1–Si(s)": [2.4], "Si1–Mo(s)": [2.57], "H3–Mo(s)": [1.85], "Si5–Si(s)": [2.45, 2.88], "Si5–Mo(s)": [2.48], "H6–Mo(s)": [1.8], "Si8–Mo(s)": [2.58], "Si8–Si(s)": [2.77], "H10–Mo(s)": [1.79]}, "own_bonds_Å": {"Si1–H2": 1.49, "Si1–H3": 1.69, "Si1–H4": 1.5, "Si5–H6": 1.79, "Si5–H7": 1.51, "Si5–Si8": 2.44, "Si8–H9": 1.5, "Si8–H10": 1.78, "Si8–H11": 1.51}, "bader_charge_e": -0.59, "bader_charges_e": {"Si1": 1.62, "Si5": 0.77, "Si8": 1.59}, "work_function_eV": {"clean": 4.45, "with_it": 4.6}, "d_band_centre_of_the_bonded_atoms_when_clean_eV": -0.11, "largest_move_of_a_slab_atom_Å": 0.14, "wavenumbers_cm-1": "28i 108 128 160 192 240 291 299 346 358 370 406 448 461 478 622 630 638 673 686 832 877 901 929 1163 1450 1602 1626 2029 2045 2081 2083 2139", "structure_Å": "Si1 0.00 0.00 2.12; H2 -1.06 -0.41 3.08; H3 -0.60 1.54 1.76; H4 1.27 0.34 2.85; Si5 2.02 -2.67 2.02; H6 3.33 -1.50 1.68; H7 2.83 -3.20 3.18; Si8 -0.28 -3.42 2.30; H9 -0.79 -2.69 3.51; H10 -1.93 -3.39 1.64; H11 -0.12 -4.85 2.78; Si(s) 0.36 -1.28 0.12; Mo(s) -0.46 1.27 -0.06; Si(s) 1.23 -3.84 0.02; Mo(s) 2.96 -1.72 -0.07; Mo(s) -1.34 -3.23 -0.04"}}, "doubts": ["Some of these results are doubtful; see the notes after them."], "notes_on_the_results": {"doubts": ["On PET-MAD the molecule broke as it landed in 24 of 112 tries, so it probably also has a faster way to split than this one."]}, "run_times": ["a search for a fragment's poses with the learned potential PET-MAD (95 atoms): 1,350 s on 16 vCPUs (AMD EPYC).", "a search for a step's saddles with the learned potential PET-MAD (95 atoms): 619 s on 16 vCPUs (AMD EPYC).", "rev-vdW-DF2 search for a saddle and its ends in our DFT code, with the learned potential PET-MAD choosing the steps, 2 runs (95 atoms): 244 to 658 s each on 16 vCPUs (AMD EPYC).", "rev-vdW-DF2 relaxation of a slab in our DFT code (84 atoms): 23 s on 16 vCPUs (AMD EPYC).", "rev-vdW-DF2 single point on a slab in our DFT code, with a search for lower electronic states, 3 runs (84 to 95 atoms): 35 to 756 s each on 16 vCPUs (AMD EPYC, Intel Xeon).", "r²SCAN+rVV10 single point on a slab in our DFT code, with a search for lower electronic states, 2 runs (84 to 95 atoms): 92 to 251 s each on 16 vCPUs (AMD EPYC, Intel Xeon).", "optB88-vdW single point on a slab in our DFT code, with a search for lower electronic states, 2 runs (84 to 95 atoms): 63 to 150 s each on 16 vCPUs (Intel Xeon).", "RPBE single point on a slab in our DFT code, with a search for lower electronic states, 2 runs (84 to 95 atoms): 31 to 101 s each on 16 vCPUs (AMD EPYC, Intel Xeon).", "searches for saddles and their ends with a learned potential, and not DFT (95 atoms): 13 s on one shared H100.", "rev-vdW-DF2 force constants of an adsorbate by finite differences in our DFT code, 2 runs (95 atoms): 484 to 747 s each on 16 vCPUs (Intel Xeon)."]}